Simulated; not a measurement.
{"formula": "MnFeCoSb", "space_group": "F-43m", "property": "plasma frequency and Fermi velocity", "method": {"name": "r²SCAN", "program": "The DFT code and BoltzTraP2 26.3.1", "known_error": "In our tests on 28 metals, its plasma frequencies missed the measured ones by 13% in the median and were mostly too high, most of all in the magnets Fe and FeSn, at 1.7 and 2.6 times the measured."}, "notes": ["BoltzTraP2 interpolated the bands from 145 irreducible k-points. The sums over the Fermi surface are at 300 K, without spin–orbit coupling. The plasma frequency is Drude's, unscreened. All electrons are taken to have one mean free path λ, which isn't calculated. Correlations that make electrons heavier are left out.", "These are the figures of the magnetic order that is given, and can change much with that order.", "The remaining notes are on the crystal's structure and ground state.", "r²SCAN puts the magnetic metals Cr, Fe and Co too low in energy beside many of their compounds, so one that has been made can seem unstable, most of all where that element is among its competing phases.", "r²SCAN can give a metal moments that are too large, or that the real one lacks, and can choose the wrong order."], "caution": "The crystal's structure or ground state is in some doubt; see the notes after the results.", "values": {"plasma_frequency_eV": 4.01, "rms_fermi_velocity_1e5_m_per_s": 4.11, "resistivity_times_mean_free_path_1e-16_ohm_m2": 13.7, "spin_polarisation_of_current_percent": 93}, "structure": {"cell": {"a": 5.935}, "sites": [["Mn", "4a", 0, 0, 0], ["Fe", "4c", 0.25, 0.25, 0.25], ["Co", "4d", 0.75, 0.75, 0.75], ["Sb", "4b", 0.5, 0.5, 0.5]], "relaxed_in": "r²SCAN", "starting_structure": "a calculated one from the Open Quantum Materials Database"}, "ground_state": {"method": "r²SCAN", "program": "dft", "energy_above_hull_meV_per_atom": 242, "magnetic_order": "ferromagnetic"}, "notes_on_the_results": {"notes": ["The mean plasma frequency is 3.94 eV for the majority spin and 0.73 eV for the minority spin, which add in squares. In these sums the two spins have 0.41 and 0.06 states per eV and atom, with root-mean-square velocities of 4.33 and 2.09 × 10⁵ m/s. With one relaxation time, the current's spin polarisation is 93%, in favour of the majority spin.", "The remaining notes are on the crystal's structure and ground state.", "A non-collinear magnetic order, of which none was calculated, is likely to be lower."]}, "run_times": {"this_property": ["r²SCAN single point with band energies, 3 runs (4 atoms, 16×16×16 k-mesh, spin-polarised): from 31 s (bands at 56 k-points) to 56 s (bands at 320 k-points) on 4 vCPUs (Intel Xeon), summing to 2.2 min.", "BoltzTraP2, band interpolation and Boltzmann transport, 2 runs (4 atoms, 7 bands): 12 s (56 irreducible k-points) and 13 s (145 irreducible k-points) on 4 vCPUs (AMD EPYC).", "Together these used 11 vCPU-minutes."]}}